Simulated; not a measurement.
{"formula": "NiPt2", "space_group": "Cmcm", "property": "band gap", "method": {"name": "HSE06, without phonons or spin–orbit coupling", "program": "dft", "known_error": "In our tests HSE06 closed several narrow gaps, of up to 0.3 eV, and an optical one of 0.75 eV. A zero can also be false where the real crystal has a lower symmetry."}, "notes": ["The remaining notes are on the crystal's structure and ground state.", "r²SCAN can give a metal moments that are too large, or that the real one lacks, and can choose the wrong order."], "caution": "The crystal's structure or ground state is in some doubt; see the notes after the results.", "values": {"band_gap_eV": 0.0}, "structure": {"cell": {"a": 3.718, "b": 11.616, "c": 3.877}, "sites": [["Ni", "4c", 0, 0.0816, 0.25], ["Pt", "4c", 0, 0.4218, 0.25], ["Pt", "4c", 0, 0.7432, 0.25]], "relaxed_in": "r²SCAN", "starting_structure": "a calculated one from the Alexandria database"}, "ground_state": {"method": "r²SCAN", "program": "dft", "energy_above_hull_meV_per_atom": 28, "band_gap_eV": 0.0, "band_gap_with_spin_orbit_eV": 0.0, "magnetic_order": "ferromagnetic"}, "notes_on_the_results": {"notes": ["Neither spin has a gap at the Fermi level in HSE06.", "The remaining notes are on the crystal's structure and ground state.", "The crystal lies 28 meV per atom above another structure of this formula, one from Alexandria in space group I4/mmm."]}, "run_times": {"this_property": ["HSE06 single point with band energies (6 atoms, 300 k-points, bands at 12 k-points, spin-polarised): 5.8 min on 16 vCPUs (AMD EPYC).", "HSE06 single point (6 atoms, 300 k-points, spin-polarised): 3.1 min on 16 vCPUs (AMD EPYC).", "Together these used 2.4 vCPU-hours."]}}